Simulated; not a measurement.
{"formula": "CaAl2Si2O7(OH)2·H2O", "space_group": "Pna2_1", "property": "spin–orbit splittings at the band edges", "method": {"name": "r²SCAN with spin–orbit coupling", "program": "dft", "known_error": "In our tests on 11 semiconductors with no atom heavier than tellurium, r²SCAN's split-off energies were typically 5% under the measured ones (in Carrier and Wei, arXiv:cond-mat/0403409), while its gaps are usually too narrow, and its spin splittings have had only one test against measurement (Sakano et al., arXiv:1205.3005)."}, "notes": ["The bands, and so the gap, were made self-consistent with spin–orbit coupling, with no atom moved.", "The remaining notes are on the crystal's structure and ground state.", "The gap in r²SCAN is typically 20 to 30% too narrow, by our tests."], "values": {"r²SCAN_gap_without_the_coupling_eV": 6.02, "r²SCAN_gap_with_the_coupling_eV": 6.02, "valence_top_at": "Γ", "conduction_bottom_at": "Γ", "valence_spin_splitting_meV": 0, "valence_spin_splitting_coefficient_α_eV_Å": "under 0.05", "conduction_spin_splitting_meV": 0, "conduction_spin_splitting_coefficient_α_eV_Å": "under 0.05"}, "structure": {"cell": {"a": 13.076, "b": 8.758, "c": 5.866}, "sites": [["Ca", "4a", 0.2483, 0.0812, -0.0249], ["Al", "4a", -0.0018, 0.5031, 0.2441], ["Al", "4a", -0.001, 1.0003, 0.7383], ["H", "4a", 0.0251, 0.7816, 0.4892], ["H", "4a", 0.105, 0.3304, 0.0139], ["H", "4a", 0.1706, 0.8776, 0.4978], ["H", "4a", 0.2229, 0.4447, 0.9224], ["Si", "4a", 0.1316, 0.2292, 0.489], ["Si", "4a", 0.1344, 0.7267, 0.9921], ["O", "4a", 0.0397, 0.3801, 0.9994], ["O", "4a", 0.0501, 0.888, 0.4901], ["O", "4a", 0.0627, 0.3864, 0.4884], ["O", "4a", 0.0656, 0.8839, 0.9846], ["O", "4a", 0.1182, 0.127, 0.2611], ["O", "4a", 0.1139, 0.1292, 0.7168], ["O", "4a", 0.125, 0.6153, 0.7715], ["O", "4a", 0.1166, 0.626, 0.2192], ["O", "4a", 0.2466, 0.861, 0.506], ["O", "4a", 0.2488, 0.2992, 0.4999]], "relaxed_in": "r²SCAN", "starting_structure": "a measured one from the Crystallography Open Database"}, "ground_state": {"method": "r²SCAN", "program": "dft", "energy_above_hull_meV_per_atom": 0, "magnetic_order": "none"}, "notes_on_the_results": {"notes": ["Without the coupling, neither edge is a threefold level that lies clear of the other bands, so no split-off energy is given.", "Spins at the valence edge: the band's two branches lie within 1 meV of each other. Near Γ they have no splitting that is linear in k, or one with a coefficient under 0.05 eV Å.", "Spins at the conduction edge: the band's two branches lie within 1 meV of each other. Near Γ they have no splitting that is linear in k, or one with a coefficient under 0.05 eV Å."]}, "run_times": {"this_property": ["r²SCAN+SOC single point with band energies (76 atoms, 16 k-points, with a search for the band edges over many further k-points): 7.6 min on 16 vCPUs (AMD EPYC)."]}}